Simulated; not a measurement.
{"formula": "Sr2PtO4", "space_group": "Pbam", "property": "elastic stiffness", "method": {"name": "r²SCAN, from the stresses under strains of about 1% with the atoms relaxed, at 0 K", "program": "dft", "known_error": "In our tests of r²SCAN on semiconductors and insulators without moments, the bulk modulus was typically 6% from the measured one (167 crystals), and the shear modulus 4%, mostly too high (57)."}, "notes": ["The constants are the independent ones, in Voigt's notation, with x along a and y in the plane of a and b.", "The first three moduli are a polycrystal's, as Hill's means of Reuss's and Voigt's bounds, and they give the sound speeds and the Debye temperature. The hydrostatic bulk modulus is a single crystal's, in the limit of zero pressure. The minimum conductivity is Cahill's estimate of what vibrations alone would carry in the same solid fully disordered, at high temperature, and isn't the crystal's.", "An elastically stable crystal can still have unstable vibrations.", "The values leave out spin–orbit coupling.", "The remaining notes are on the crystal's structure and ground state.", "In our tests on compounds of Rh, Ir, Pd, Pt or Au with oxygen or a halogen, the gap in r²SCAN was typically 30 to 50% narrower than HSE06's, which may itself be too wide."], "structure": {"cell": {"a": 6.072, "b": 9.904, "c": 3.323}, "sites": [["Sr", "4g", 0.0761, 0.3193, 0], ["Pt", "2b", 0, 0, 0.5], ["O", "4g", 0.1957, 0.0498, 0], ["O", "4h", 0.1312, 0.8106, 0.5]], "relaxed_in": "r²SCAN", "starting_structure": "a calculated one from the Open Quantum Materials Database"}, "values": {"bulk_modulus_GPa": 112, "shear_modulus_GPa": 49.9, "young_modulus_GPa": 130, "poisson_ratio": 0.31, "elastically_stable": true, "elastic_constants_GPa": {"C11": 164, "C12": 97.5, "C13": 48.1, "C22": 158, "C23": 71.7, "C33": 255, "C44": 43.3, "C55": 52.6, "C66": 48.5}, "density_g_per_cm3": 7.22, "hydrostatic_bulk_modulus_GPa": 111, "bulk_modulus_bounds_GPa": [111, 112], "shear_modulus_bounds_GPa": [46.9, 52.9], "universal_anisotropy_index": 0.65, "bulk_over_shear_modulus": 2.24, "young_moduli_along_x_y_z_GPa": [104, 92.2, 223], "linear_compressibilities_along_x_y_z_per_TPa": [3.6, 3.02, 2.39], "longitudinal_sound_speed_km_per_s": 4.97, "transverse_sound_speed_km_per_s": 2.63, "mean_sound_speed_km_per_s": 2.94, "debye_temperature_K": 361, "minimum_lattice_thermal_conductivity_W_per_m_K": 0.97}, "ground_state": {"method": "r²SCAN", "program": "dft", "energy_above_hull_meV_per_atom": 59, "magnetic_order": "none"}, "run_times": {"this_property": ["r²SCAN relaxation in a fixed cell for the elastic constants, 7 runs (14 atoms, 135 k-points): from 6 s to 22 s (both of those: 5 steps) on 16 vCPUs, summing to 81 s."]}}